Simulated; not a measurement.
{"formula": "ZnSe", "space_group": "F-43m", "property": "vacancy", "of": {"defect": "Se vacancy", "charge": 0}, "method": {"name": "r²SCAN supercell, relaxed in a fixed cell", "program": "dft", "known_error": "In 25 pure metals the vacancy's energy was 0.3 eV from the measured one on average and up to 1.1 eV off, and five vacancies other than O's in compounds with a gap were 0.2 to 1.1 eV too low; no alloy or metallic compound was checked, and of magnetic compounds only two oxides, whose O vacancies were 0.3 and 0.9 eV too high."}, "notes": ["It is in a supercell of 64 atoms that repeats every 11.3 Å.", "In the compound the chemical potential of Se is at most its element's, and wherever it is lower, the vacancy costs less by as much.", "Only the neutral defect was calculated, though in a crystal with a gap a charged one may cost less.", "The remaining notes are on the crystal's structure and ground state.", "The gap in r²SCAN is typically 20 to 30% too narrow, by our tests."], "values": {"formation_energy_with_its_atom_put_in_its_element_eV": 3.99, "the_same_with_no_atom_moved_eV": 4.59, "element_as": "trigonal Se (space group P3_121)", "change_of_net_moment_muB": 0.0}, "structure": {"cell": {"a": 5.666}, "sites": [["Zn", "4a", 0, 0, 0], ["Se", "4c", 0.25, 0.25, 0.25]], "relaxed_in": "r²SCAN", "starting_structure": "a measured one from the Crystallography Open Database"}, "ground_state": {"method": "r²SCAN", "program": "dft", "energy_above_hull_meV_per_atom": 0, "magnetic_order": "none"}, "notes_on_the_results": {"notes": ["Relaxing moves the nearest atoms: 4 Zn by between 0.57 Å inwards and 0.50 Å outwards. The distances that shorten by 0.4 Å or more, to under 3.6 Å, are 3 Zn–Zn from 4.01 to 2.96 Å.", "The crystal's gap in r²SCAN is 1.86 eV, and the vacancy leaves no level deep in it, and no free electrons or holes. Its filled levels lie in the valence band or near it, so any electrons that it frees have gone there.", "A learned potential (PET-OMat) gave DFT its first guess. It also pushed the atoms around this vacancy to look for other minima, and the lowest that it reached in that way led DFT to the form that counts. Such a search can miss a still lower one. Also relaxed: the same site from its first guess, 0.17 eV higher (its largest move is Zn's 0.37 Å and its tightest new contact is Zn–Zn at 3.41 Å)."]}, "run_times": {"this_property": ["The learned potential PET-OMat, relaxations of a supercell with a vacancy (63 atoms, 1 defect position): 35 s on 16 vCPUs (Intel Xeon).", "r²SCAN relaxation in a fixed cell, 4 runs (4 k-points): from 90 s (63 atoms, 4 steps) to 2.8 min (64 atoms, 4 steps) on 16 vCPUs, summing to 8.1 min.", "r²SCAN single point, 3 runs (63 atoms): from 34 s to 59 s (both of those: 4 k-points, spin-polarised) on 16 vCPUs, summing to 2.4 min.", "r²SCAN single point, 7 runs: from 1 s (2 atoms, 128 k-points) to 2.9 min (63 atoms, 4 k-points, spin-polarised) on 4 vCPUs (Intel Xeon), summing to 12 min.", "Together these used 3.8 vCPU-hours.", "Its runs, timed or not, include those on the perfect crystal, but not any shared ones behind its element's energy."]}}